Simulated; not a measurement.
{"formula": "Ba3Au3P2", "space_group": "Cmcm", "property": "Bader charges", "method": {"name": "r²SCAN+rVV10, with Bader's analysis of the density", "program": "our DFT code", "known_error": "In our tests on over 100 crystals, our DFT code's and VASP's mean charges of an element differed by 0.01 e in the median, and by about 0.3 e at most, in perchlorates, where our DFT code's match a calculation with all the electrons."}, "notes": ["Sites are numbered by element in the order of the structure's list, and are given only where an element's atoms differ by 0.05 e or more.", "A Bader charge is not an oxidation state: in a salt it's usually smaller, and in an alloy it also counts how the atoms share the space.", "Our own script averages the atoms' charges, and gives any maximum of the density on a bond between two like atoms of a non-metal or metalloid to those atoms.", "Electrons between the atoms, as in an electride, count as an atom's unless the density has a maximum there.", "The values leave out spin–orbit coupling."], "values": {"mean_charges_e": {"Ba": 1.36, "Au": -0.74, "P": -0.93}, "charges_of_unlike_sites_e": {"Au1": -0.95, "Au2": -0.64}, "mean_basin_volumes_Å3": {"Ba": 26.9, "Au": 30.6, "P": 27.4}}, "structure": {"cell": {"a": 4.368, "b": 12.009, "c": 17.313}, "sites": [["Ba", "4c", 0, 0.1099, 0.25], ["Ba", "8f", 0, 0.3646, 0.0891], ["Au", "4c", 0, 0.8329, 0.25], ["Au", "8f", 0, 0.0836, 0.0596], ["P", "8f", 0, 0.356, 0.6043]], "relaxed_in": "r²SCAN+rVV10", "starting_structure": "a calculated one from the Alexandria database"}, "ground_state": {"method": "r²SCAN+rVV10", "program": "our DFT code", "energy_above_hull_meV_per_atom": 68, "magnetic_order": "none"}, "run_times": {"this_property": ["Our DFT code, r²SCAN+rVV10 single point with Bader charges (16 atoms, 192 k-points): 30 s on 16 vCPUs (Intel Xeon)."]}}